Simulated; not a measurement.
{"formula": "Sr2ZrWO6", "space_group": "P-1", "property": "band gap and magnetic moments under pressure", "method": {"name": "r²SCAN+U (U = 3 eV on W), from cells of slightly less and more volume with the shape and atoms relaxed, at 0 K", "program": "dft", "known_error": "In our tests of r²SCAN on nine mostly stiff crystals without moments, the gap's dE/d ln V was on average 1.0 eV from the measured one and its dE/dP 7 meV per GPa, though a soft crystal's error per GPa can be many times that, and those tests say nothing of a magnet's slopes."}, "notes": ["The slopes leave out spin–orbit coupling, which can change them.", "The remaining notes are on the crystal's structure and ground state.", "The gap in r²SCAN+U may be too narrow, but a U on Mo or W can also open a gap in a crystal that is really a metal.", "The magnetic orders were compared without spin–orbit coupling, which is strong on W, and can change which is lowest.", "r²SCAN+U can choose the wrong magnetic order, or give one to a crystal that really has none."], "caution": "Some of these results are doubtful; see the notes after them.", "structure": {"cell": {"a": 5.68, "b": 5.681, "c": 5.748, "alpha": 119.2, "beta": 119.33, "gamma": 89.87}, "sites": [["Sr", "2i", 0.246, 0.7433, 0.4983], ["Zr", "1a", 0, 0, 0], ["W", "1e", 0.5, 0.5, 0], ["O", "2i", 0.2035, 0.304, 0.9978], ["O", "2i", 0.2258, 0.2708, 0.4983], ["O", "2i", 0.3234, 0.8132, 0.0381]], "relaxed_in": "r²SCAN+U (U = 3 eV on W)", "starting_structure": "a calculated one from the Alexandria database"}, "values": {"gap_slope_with_pressure_meV_per_GPa": -2.3, "gap_slope_with_log_volume_eV": 0.38, "least_direct_gap_slope_with_log_volume_eV": -0.46, "log_moment_slope_with_log_volume": 0.28, "hydrostatic_bulk_modulus_GPa": 165}, "ground_state": {"method": "r²SCAN+U", "program": "dft", "energy_above_hull_meV_per_atom": 48, "band_gap_eV": 1.04, "band_gap_with_spin_orbit_eV": 1.02, "magnetic_order": "antiferromagnetic"}, "notes_on_the_results": {"notes": ["With 2% less and more volume (steps of 0.02 in ln V), and the shape and atoms relaxed, in the same magnetic order, the pressure changes by +3.44 and −3.18 GPa, which is a bulk modulus of 165 GPa. Each 1% of volume changes a by 0.38%, b by 0.38% and c by 0.36%, and the angles too.", "The r²SCAN+U gap changes by −7 meV when squeezed and by +8 meV when stretched, so dE/d ln V is 0.38 eV and dE/dP is −2.3 meV per GPa.", "The least direct gap changes by +9 meV when squeezed and by −10 meV when stretched, so its dE/d ln V is −0.46 eV and its dE/dP is 2.8 meV per GPa.", "The integral of the spin density's size, which is 0.20 μB per atom, changes by −0.56% when squeezed and by +0.55% when stretched, so d ln m/d ln V is 0.28.", "Its elastic constants didn't settle whether the structure is mechanically stable, and these results are for it with its symmetry kept.", "A slope of under 1 eV in the volume is within the method's error, so even its sign is unsure.", "The remaining notes are on the crystal's structure and ground state.", "The lowest calculated mixture of competing phases rests on the fitted energy of W, with which that metal's compounds are usually off by 0.1 eV for each of its atoms, and seldom by over 0.3. Alloys and other metal-rich compounds of W are left out in r²SCAN+U, and one of them might lower the mixture."]}, "run_times": {"this_property": ["r²SCAN+U relaxation in a fixed cell, 9 runs (20 atoms, 150 k-points, spin-polarised): from 43 s (4 steps) to 71 s (5 steps) on 16 vCPUs (AMD EPYC), summing to 8.6 min.", "r²SCAN+U single point with band energies, 3 runs (20 atoms, 150 k-points, spin-polarised): from 23 s (bands at 37 k-points) to 36 s (bands at 83 k-points) on 16 vCPUs (AMD EPYC), summing to 85 s.", "Together these used 2.7 vCPU-hours."]}}